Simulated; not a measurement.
{"title": "Electromigration barriers: the Zr vacancy on ZrSi(001)", "crystal": {"formula": "ZrSi", "structure": "CrB type", "space group": "Cmcm (63)", "r²SCAN conventional cell's edges in Å, and its angles": [3.769, 9.945, 3.76, 90.0, 90.0, 90.0]}, "face": "An ideal cut, bare and relaxed, with no search for a reconstruction or segregation. It has Si and Zr outermost.", "method": "Plane-wave PAW DFT, in a periodic slab of 60 atoms, 9.5 Å thick, with its lowest layers held, about 15 Å of vacuum and a dipole correction, at the perfect crystal's lattice at 0 K, with no spin–orbit coupling or zero-point energy. The learned potential PET-MAD proposed the starting structures, and gives none of the values. Structures and vibrations are r²SCAN's, without spin, with 0.25 eV of Gaussian smearing and k-points about 0.21 Å⁻¹ apart. Energies are single points on an interpolated mesh that is twice as fine, extrapolated from 0.15 eV of smearing to none, each with a search for lower electronic and magnetic states at 0.32 Å⁻¹. PBEsol and RPBE take those structures, scaled to their own volumes of the crystal. The smooth cutoff's middle is 360 eV in r²SCAN and 360 eV in the others. The vibrations of the saddle of hop 5 were run separately, in 2 minutes on an H100, and aren't among its listed runs.", "lab_check": "This method missed its lab check. The main method differed from 11 measured barriers of a metal's own adatom, on faces of Al, Cu, Ir, Rh and W, by 22% on average (9 too high), and gave no value for 1 more. Our limit for passing is 20%. Vacancies, formation energies and compounds' faces are unchecked.", "our_tests": "In r²SCAN, on pure metals, larger slabs moved 47 defects' easiest barriers on average by 5% of their mean size (0.29 eV at most, and 8 by over 10%), their formation energies by 10% (0.22 eV, and 22), and 39 activation energies by 4% (0.28 eV, and 7). Denser k-points moved barriers and activation energies by under 1% on average, and δD's prefactor by up to twofold. Compounds' faces weren't tested so. A search can miss a lower form or route. ", "about": "As this defect travels it carries 1 Zr atom the other way. A migration barrier is the highest saddle of the lowest route found on which the defect advances without end, over the lowest form that has the same atoms, which needn't lie on that route. How much it carries depends on its number too, so the activation energy adds its formation energy, with atoms taken from or given to the bulk. That is an effective energy at 300 °C, with the chemical potentials that the bulk's single defects set at the exact composition. δD is its number per area in equilibrium, with its vibrations' entropy, times its diffusion coefficient and an atom's volume, on a terrace with no steps or thermal expansion. Neither δD nor the activation energy is given where it forms for under 0.15 eV in this slab, since a face with so cheap a defect wouldn't stay as it was cut. Rates are from classical harmonic transition-state theory, with the forms in equilibrium with each other, and are poor for barriers under about 0.15 eV. All methods use r²SCAN's vibrations of all the free atoms, in which any mode under 0.9 THz counts as that, but for a saddle's unstable one. Diffusion is that of a walk on the listed hops. A hop with no prefactor of its own takes that of r²SCAN's limiting one, and a form with no vibrations of its own takes the entropy of r²SCAN's lowest. The walk's count of parallel paths can be threefold off. The temperatures stand for a working chip, an accelerated test and the hottest step in making its wiring, at zero pressure. The current's force isn't calculated here. Lengths are in Å, volumes in Å³, charges in e and moments in μB. Bader charges are rough, and are left out where the program found their basins unstable.", "search": {"about": "The potential tried hops of near atoms of either element into an empty site, and of two in a chain where one alone fell back. The defect had to stay within about 5 Å across, with at most three further misplaced atoms or empty sites, and no deeper than 1.6 Å. That width left out its displaced neighbours. A second search, from another seed, went on from the first. It sought no saddle over 7 eV. r²SCAN screened the likely hops by single points, and refined the lowest routes by climbing-image elastic bands.", "on the potential": {"forms": 28, "elastic bands": 110}, "in r²SCAN": {"single points": 15, "relaxations": 5, "elastic bands": 6}}, "supercell": [[9.4224, 4.9724, 0.0], [0.0, 9.9448, 0.0], [0.0, 0.0, 24.0]], "top layers of the clean face, in r²SCAN": {"Si": {"mean Bader charge": -1.21}, "Zr": {"mean Bader charge": 1.3}}, "forms, with energies over each method's lowest": [{"form": 1, "energy, eV": {"r²SCAN": 0.0, "PBEsol": 0.0, "RPBE": 0.0}, "in r²SCAN": {"parts": [{"part": "Zr vacancy", "site's depth under the top": 0.2, "neighbours": {"Si": "2 at 2.50, 2 at 2.90, 1 at 3.03", "Zr": "2 at 3.32, 1 at 3.34"}, "neighbours in the perfect cell": {"Si": "2 at 2.65, 2 at 2.80, 1 at 2.91", "Zr": "2 at 3.31, 1 at 3.33"}, "neighbours' mean Bader charges": {"Si": -1.04, "Zr": 1.38}}], "structure": {"elements, in order": "Si15Zr15Si15Zr14", "positions": [[1.8845, 10.72, 6.5], [3.769, 4.1972, 8.3801], [1.8845, 10.72, 10.2602], [3.769, 5.7476, 6.5], [5.6534, 9.1696, 8.3801], [3.769, 5.7476, 10.2602], [5.6534, 10.72, 6.5], [7.5379, 4.1972, 8.3801], [5.6534, 10.72, 10.2602], [7.5379, 5.7476, 6.5], [0.0, 4.1972, 8.3801], [7.5379, 5.7476, 10.2602], [0.0, 5.7476, 6.5], [1.8845, 9.1696, 8.3801], [0.0, 5.7476, 10.2602], [1.8845, 3.5291, 6.5], [3.769, 11.3881, 8.3801], [1.8845, 3.5291, 10.2602], [3.769, 8.5015, 6.5], [5.6534, 6.4157, 8.3801], [3.769, 8.5015, 10.2602], [5.6534, 3.5291, 6.5], [7.5379, 11.3881, 8.3801], [5.6534, 3.5291, 10.2602], [7.5379, 8.5015, 6.5], [0.0, 1.4433, 8.3801], [7.5379, 8.5015, 10.2602], [0.0, 8.5015, 6.5], [1.8845, 6.4157, 8.3801], [0.0, 8.5015, 10.2602], [3.7693, 4.1748, 12.1457], [2.003, 10.727, 14.1267], [3.7688, 4.4435, 15.9196], [5.6661, 9.191, 12.1583], [3.7686, 5.7944, 13.9957], [5.7265, 9.2342, 15.9537], [7.5229, 4.1865, 12.1462], [5.534, 10.7271, 14.127], [7.5088, 4.3181, 15.9746], [0.0151, 4.1862, 12.1464], [7.5466, 5.7367, 14.0194], [0.0289, 4.3182, 15.9748], [1.8716, 9.1909, 12.1581], [-0.0089, 5.7364, 14.0194], [1.8109, 9.2344, 15.9533], [3.7688, 11.3685, 12.1362], [1.9089, 3.5639, 14.0584], [5.6572, 6.4176, 12.1499], [3.7689, 8.5142, 14.032], [5.6578, 6.426, 15.7787], [7.5249, 11.3626, 12.1572], [5.6292, 3.5641, 14.0581], [7.5275, 11.3305, 15.7999], [0.013, 1.4178, 12.1574], [7.5713, 8.4918, 14.0309], [0.0101, 1.3858, 15.7995], [1.8805, 6.4173, 12.1499], [-0.0338, 8.4912, 14.0307], [1.8799, 6.4262, 15.7785]]}}}, {"form": 2, "energy, eV": {"r²SCAN": 0.32, "PBEsol": 0.36, "RPBE": 0.29}, "in r²SCAN": {"parts": [{"part": "Zr vacancy", "site's depth under the top": 0.2}], "other atoms far off any site, with that distance": [["Si", 2.15]]}}, {"form": 3, "energy, eV": {"r²SCAN": 0.66, "PBEsol": 0.69, "RPBE": 0.6}, "in r²SCAN": {"parts": [{"part": "Si vacancy", "site's depth under the top": 0.0}, {"part": "Zr vacancy", "site's depth under the top": 0.2}, {"part": "Si adatom", "height over the top": 0.76, "straight beneath": "Zr, 2.7 down", "neighbours": {"Si": "1 at 2.31", "Zr": "1 at 2.67, 2 at 2.76"}}], "the parts' distances from each other": [2.8, 2.3, 3.32]}}, {"form": 4, "energy, eV": {"r²SCAN": 1.44, "PBEsol": 1.58, "RPBE": 1.37}, "in r²SCAN": {"parts": [{"part": "Zr vacancy", "site's depth under the top": 0.2}, {"part": "Zr vacancy", "site's depth under the top": 0.2}, {"part": "Zr on Si's site", "site's depth under the top": 0.0, "moment": 0.68}, {"part": "Si adatom", "height over the top": 0.81, "straight beneath": "Zr, 2.8 down", "neighbours": {"Si": "1 at 2.37", "Zr": "2 at 2.72, 1 at 2.80, 1 at 2.85"}}], "the parts' distances from each other, from an antisite's lattice site": [3.77, 2.8, 3.21, 2.8, 4.87, 2.18], "other atoms far off any site, with that distance": [["Zr", 0.76]]}}, {"form": 5, "energy, eV": {"r²SCAN": 2.33, "PBEsol": 2.38, "RPBE": 2.19}, "in r²SCAN": {"parts": [{"part": "Zr vacancy", "site's depth under the top": 0.2}, {"part": "Zr vacancy", "site's depth under the top": 0.2}, {"part": "Zr adatom", "height over the top": 0.48, "straight beneath": "no atom", "neighbours": {"Si": "2 at 2.74, 1 at 2.79, 1 at 2.94", "Zr": "1 at 2.85"}, "moment": 0.69}], "the parts' distances from each other": [3.77, 2.2, 2.2]}}], "hops, with energies likewise": [{"hop": 1, "from form": 2, "to form": 1, "moves": ["Si goes 2.07 Å, from off the sites to Si's site"], "saddle, eV": {"r²SCAN": 0.59, "PBEsol": 0.54, "RPBE": 0.51}}, {"hop": 2, "from form": 1, "to form": 3, "moves": ["Si goes 2.34 Å, from Si's site to off the sites"], "saddle, eV": {"r²SCAN": 1.12, "PBEsol": 1.03, "RPBE": 1.01}}, {"hop": 3, "from form": 3, "to form": 4, "moves": ["Zr goes 2.37 Å, from Zr's site to Si's site"], "saddle, eV": {"r²SCAN": 1.86, "PBEsol": 1.93, "RPBE": 1.77}}, {"hop": 4, "from form": 4, "to form": 2, "moves": ["Zr goes 3.05 Å, from Si's site to Zr's site"], "saddle, eV": {"r²SCAN": 2.31, "PBEsol": 2.48, "RPBE": 2.21}, "r²SCAN Vineyard prefactor from form 1, THz": 23.0}, {"hop": 5, "from form": 1, "to form": 5, "moves": ["Zr goes 2.19 Å, from Zr's site to off the sites"], "saddle, eV": {"r²SCAN": 2.44, "PBEsol": 2.45, "RPBE": 2.3}, "r²SCAN Vineyard prefactor from form 1, THz": 48.0}, {"hop": 6, "from form": 1, "to form": 1, "moves": ["Zr goes 5.32 Å, from Zr's site to Zr's site"], "saddle, eV": {"r²SCAN": 3.88, "PBEsol": 4.05, "RPBE": 3.64}, "r²SCAN Vineyard prefactor from form 1, THz": 68.0}], "directions": {"along [100]": {"the hops in one period of r²SCAN's route, each in some orientation and sense": [4, 1, 2, 3], "limiting hop": {"r²SCAN": 4, "PBEsol": 5, "RPBE": 4}, "migration barrier, eV": {"r²SCAN": 2.31, "PBEsol": 2.45, "RPBE": 2.21, "spread": "0.24 eV, or 10% of their mean size"}, "activation energy, with its formation, eV": {"r²SCAN": 2.95, "PBEsol": 3.17, "RPBE": 2.77, "spread": "0.40 eV, or 14% of their mean size"}, "rates": {"r²SCAN unstable mode, i THz": 2.7, "r²SCAN Vineyard prefactor from form 1, in the fixed cell, THz": 23.0, "prefactor in a method with another limiting hop or lowest form, from r²SCAN's vibrations of those, as used, THz": {"PBEsol": 48.0}, "log10 of the passages over one such saddle each way, per second, over the number of defects in the lowest form": {"100 °C": {"r²SCAN": -17.8, "PBEsol": -19.4, "RPBE": -16.5, "spread": 2.9}, "300 °C": {"r²SCAN": -7.0, "PBEsol": -7.9, "RPBE": -6.1, "spread": 1.8}, "400 °C": {"r²SCAN": -3.9, "PBEsol": -4.7, "RPBE": -3.2, "spread": 1.5}}}, "log10 of the defect's own diffusion coefficient at 300 °C, in cm²/s": {"r²SCAN": -21.5, "PBEsol": -22.7, "RPBE": -20.6}, "log10 of δD, in cm³/s": {"100 °C": {"r²SCAN": -48.6, "PBEsol": -51.7, "RPBE": -46.1, "spread": 5.6}, "300 °C": {"r²SCAN": -34.7, "PBEsol": -36.6, "RPBE": -33.1, "spread": 3.5}, "400 °C": {"r²SCAN": -30.8, "PBEsol": -32.5, "RPBE": -29.4, "spread": 3.1}}, "limiting saddle, in r²SCAN": {"moving atoms": [{"element": "Zr", "off the straight line": 0.31, "neighbours": {"Si": "1 at 2.53, 1 at 2.55, 1 at 3.32", "Zr": "1 at 3.07"}, "Bader charge": 1.01, "moment": 0.77}], "structure": {"elements, in order": "Si15Zr15Si15Zr14", "positions": [[1.8845, 10.72, 6.5], [3.769, 4.1972, 8.3801], [1.8845, 10.72, 10.2602], [3.769, 5.7476, 6.5], [5.6534, 9.1696, 8.3801], [3.769, 5.7476, 10.2602], [5.6534, 10.72, 6.5], [7.5379, 4.1972, 8.3801], [5.6534, 10.72, 10.2602], [7.5379, 5.7476, 6.5], [0.0, 4.1972, 8.3801], [7.5379, 5.7476, 10.2602], [0.0, 5.7476, 6.5], [1.8845, 9.1696, 8.3801], [0.0, 5.7476, 10.2602], [1.8845, 3.5291, 6.5], [3.769, 11.3881, 8.3801], [1.8845, 3.5291, 10.2602], [3.769, 8.5015, 6.5], [5.6534, 6.4157, 8.3801], [3.769, 8.5015, 10.2602], [5.6534, 3.5291, 6.5], [7.5379, 11.3881, 8.3801], [5.6534, 3.5291, 10.2602], [7.5379, 8.5015, 6.5], [0.0, 1.4433, 8.3801], [7.5379, 8.5015, 10.2602], [0.0, 8.5015, 6.5], [1.8845, 6.4157, 8.3801], [0.0, 8.5015, 10.2602], [3.7555, 4.1619, 12.147], [1.8472, 10.7113, 13.9821], [3.7495, 4.3418, 15.8755], [5.6664, 9.1871, 12.1704], [3.7887, 5.7441, 13.9847], [3.8738, 8.0217, 16.9833], [7.5473, 4.213, 12.1737], [5.5374, 10.7412, 14.1017], [7.5704, 4.2725, 15.9817], [-0.0082, 4.1813, 12.1727], [7.6469, 5.7701, 14.1296], [0.0138, 4.4333, 15.9423], [1.8907, 9.1718, 12.1309], [0.0102, 5.8144, 14.0385], [5.6079, 9.3166, 16.0681], [3.7751, 11.3739, 12.1139], [1.8665, 3.5614, 14.0823], [5.6695, 6.4023, 12.1587], [3.7597, 8.5172, 14.0329], [5.6362, 6.3215, 15.8749], [7.5306, 11.3768, 12.1651], [5.6445, 3.5486, 14.0283], [7.5152, 11.3727, 15.826], [-0.0109, 1.4322, 12.1168], [7.5251, 8.5676, 14.1016], [2.3668, 0.0301, 16.3496], [1.8766, 6.4085, 12.1625], [0.0455, 8.5426, 14.0803], [1.9746, 6.4237, 15.8351]]}}}, "across [100]": {"the hops in one period of r²SCAN's route, each in some orientation and sense": [6], "limiting hop": {"r²SCAN": 6, "PBEsol": 6, "RPBE": 6}, "migration barrier, eV": {"r²SCAN": 3.88, "PBEsol": 4.05, "RPBE": 3.64, "spread": "0.41 eV, or 11% of their mean size"}, "activation energy, with its formation, eV": {"r²SCAN": 4.51, "PBEsol": 4.77, "RPBE": 4.2, "spread": "0.57 eV, or 13% of their mean size"}, "rates": {"r²SCAN unstable mode, i THz": 2.4, "r²SCAN Vineyard prefactor from form 1, in the fixed cell, THz": 68.0, "log10 of the passages over one such saddle each way, per second, over the number of defects in the lowest form": {"100 °C": {"r²SCAN": -38.5, "PBEsol": -40.9, "RPBE": -35.4, "spread": 5.5}, "300 °C": {"r²SCAN": -20.3, "PBEsol": -21.8, "RPBE": -18.2, "spread": 3.6}, "400 °C": {"r²SCAN": -15.2, "PBEsol": -16.5, "RPBE": -13.4, "spread": 3.1}}}, "log10 of the defect's own diffusion coefficient at 300 °C, in cm²/s": {"r²SCAN": -34.6, "PBEsol": -36.1, "RPBE": -32.5}, "log10 of δD, in cm³/s": {"100 °C": {"r²SCAN": -69.0, "PBEsol": -72.5, "RPBE": -64.8, "spread": 7.7}, "300 °C": {"r²SCAN": -47.7, "PBEsol": -50.0, "RPBE": -45.0, "spread": 5.0}, "400 °C": {"r²SCAN": -41.8, "PBEsol": -43.8, "RPBE": -39.5, "spread": 4.3}}, "limiting saddle, in r²SCAN": {"moving atoms": [{"element": "Zr", "off the straight line": 1.67, "neighbours": {"Si": "1 at 2.46, 1 at 2.53", "Zr": "1 at 3.31"}, "Bader charge": 0.92, "moment": 1.04}], "structure": {"elements, in order": "Si15Zr15Si15Zr14", "positions": [[1.8845, 10.72, 6.5], [3.769, 4.1972, 8.3801], [1.8845, 10.72, 10.2602], [3.769, 5.7476, 6.5], [5.6534, 9.1696, 8.3801], [3.769, 5.7476, 10.2602], [5.6534, 10.72, 6.5], [7.5379, 4.1972, 8.3801], [5.6534, 10.72, 10.2602], [7.5379, 5.7476, 6.5], [0.0, 4.1972, 8.3801], [7.5379, 5.7476, 10.2602], [0.0, 5.7476, 6.5], [1.8845, 9.1696, 8.3801], [0.0, 5.7476, 10.2602], [1.8845, 3.5291, 6.5], [3.769, 11.3881, 8.3801], [1.8845, 3.5291, 10.2602], [3.769, 8.5015, 6.5], [5.6534, 6.4157, 8.3801], [3.769, 8.5015, 10.2602], [5.6534, 3.5291, 6.5], [7.5379, 11.3881, 8.3801], [5.6534, 3.5291, 10.2602], [7.5379, 8.5015, 6.5], [0.0, 1.4433, 8.3801], [7.5379, 8.5015, 10.2602], [0.0, 8.5015, 6.5], [1.8845, 6.4157, 8.3801], [0.0, 8.5015, 10.2602], [3.7608, 4.1929, 12.1618], [1.9522, 10.7164, 14.1031], [3.8132, 4.4333, 15.9397], [5.6564, 9.1738, 12.1616], [3.8805, 5.7918, 14.068], [5.7962, 9.2211, 15.8971], [7.5229, 4.2193, 12.145], [5.5652, 10.7637, 14.0988], [7.582, 4.279, 15.9622], [0.021, 4.1824, 12.1431], [7.4064, 5.7562, 14.1041], [0.0028, 4.3141, 15.9696], [1.8821, 9.1922, 12.1608], [0.031, 5.7366, 14.0142], [1.6323, 9.0969, 15.941], [3.7648, 11.3799, 12.1467], [1.895, 3.535, 14.0501], [5.6568, 6.412, 12.1201], [3.7679, 8.5529, 14.0729], [3.6821, 9.4597, 17.2577], [7.5276, 11.3669, 12.1518], [5.644, 3.5498, 14.0479], [7.5805, 11.3916, 15.774], [-0.0037, 1.4071, 12.1549], [7.5668, 8.5255, 13.9986], [-0.0542, 1.4011, 15.7816], [1.8994, 6.4032, 12.1499], [-0.0184, 8.4858, 13.9734], [1.9342, 6.3553, 15.8475]]}}}}, "for reference, copper's vacancy on (111), calculated alike": {"migration barrier, eV": {"r²SCAN": 0.74, "PBEsol": 0.75, "RPBE": 0.63}, "activation energy, with its formation, eV": {"r²SCAN": 1.61, "PBEsol": 1.68, "RPBE": 1.35}}, "doubts": ["Some of these results are doubtful; see the notes after them."], "notes_on_the_results": {"doubts": ["The search found other magnetic states, lower by up to 0.18 eV in r²SCAN, 0.05 eV in PBEsol and 0.09 eV in RPBE. Their energies are used, but their structures weren't relaxed again. r²SCAN tends to overstate metals' magnetism.", "In r²SCAN the Si adatom on (001) forms for under 0.15 eV, so in equilibrium this face wouldn't stay as it was cut."]}, "run_times": ["r²SCAN relaxation of the crystal, and its stresses in each functional, in the DFT code (4 atoms): 122 s on 16 vCPUs (AMD EPYC).", "r²SCAN relaxation of the clean face in the DFT code (12 atoms): 10 s on 16 vCPUs (AMD EPYC).", "r²SCAN relaxation, 6 runs (59 to 60 atoms): 8 to 18 s each on one H100.", "r²SCAN single point, with a search for lower electronic states, in the DFT code, 12 runs (59 to 60 atoms): 15 to 28 s each on one H100.", "PBEsol single point, with a search for lower electronic states, in the DFT code, 12 runs (59 to 60 atoms): 12 to 21 s each on one H100.", "RPBE single point, with a search for lower electronic states, in the DFT code, 12 runs (59 to 60 atoms): 12 to 23 s each on one H100.", "r²SCAN vibrations in the DFT code (60 atoms): 26 s on one H100.", "search for forms and paths on a learned potential, 2 runs (59 atoms): 539 to 778 s each on 16 vCPUs (AMD EPYC, Intel Xeon).", "r²SCAN single points on proposed structures in the DFT code, 4 runs (59 atoms): 10 to 20 s each on one H100.", "r²SCAN climbing-image elastic band in the DFT code, 6 runs (59 atoms): 22 to 37 s each on one H100.", "r²SCAN vibrations, for some of the atoms, in the DFT code, 6 runs (59 atoms): 34 to 74 s each on one H100."]}